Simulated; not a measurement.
{"material": "amorphous SiO₂/largely crystalline HfO₂ with an oxide layer of 50% Ba and 50% In", "family": "dipole layers between amorphous silica and largely crystalline hafnia", "design": {"dopant": "In", "codopant": "Ba", "share": 50}, "added_cations_1e14_per_cm2": {"Ba": 3.63, "In": 3.63}, "method": "Learned potentials made this structure. NEP89 quenched the two films, and PET-MAD relaxed them, and then, with every mass set to 25 u, melted the middle of the stack at 5000 K, held it at 3200 K for 4.5 ps, cooled it to 1400 K in 9 ps and then to 100 K, and relaxed it. r²SCAN at 500 eV (PAW, Γ point, dipole correction) then relaxed it for up to 12 steps, towards 0.12 eV/Å. Atoms tagged 0 stayed where the potentials put them, and those tagged 2 moved as one body. The undoped stacks' and crystalline oxides' values were calculated beforehand in the DFT code, with the same PAW files. A threshold shift is the vacuum step of a blank, which is the same stack with a layer of HfO₂, less this stack's.", "check_against_measurements": "This method missed its check: for six elements, differences between mean shifts were 0.32 V off, where 0.25 was allowed and predicting no change gives 0.44. That supports a large change's direction, and not its size. The other quantities are unchecked. No measured shift was compared for Ba. No measured shift was compared for In.", "limits": "There is no silicon channel, gate metal or fixed charge, and the layer was put at the interface by hand. The potentials have no explicit long-range electrostatics. PET-MAD's energies favour large dipoles more than r²SCAN's do, so it probably exaggerates differences between layers. The slab's free faces can set its gap. The melt's height is fixed by an assumed volume for each oxide, which the added thickness mostly repeats.", "note": "This is one small glass. Its step scatters from glass to glass by 0.6 to 1.2 V, depending on the layer, so only the mean of many is a prediction. A state's shares are as the DFT code divides it among the atoms, and another division would give other shares.", "zero_of_the_shifts": "The blank only adds HfO₂ to HfO₂, which should shift nothing, yet its vacuum step lies 0.26 ± 0.05 V from that of the stack with no layer, for an unknown cause. So the zero of these shifts is unsure by about that much, and those from the blank were mostly more negative than the measured ones.", "threshold_shift_of_all_cells_V": {"mean": -0.942, "standard_error": 0.076, "cells": 127, "mean_from_the_stack_with_no_layer": -0.672}, "r2SCAN": {"vacuum_step_hafnia_less_silica_eV": -0.989, "slab_gap_eV": 3.501, "highest_filled_state_shares": {"Si": 0.03, "O": 0.95, "Hf": 0.0, "Ba": 0.01, "In": 0.01}, "lowest_empty_state_shares": {"Si": 0.07, "O": 0.54, "Hf": 0.02, "Ba": 0.07, "In": 0.29}, "threshold_shift_V": -1.316, "largest_force_left_eV_per_angstrom": 0.151, "dopants": {"Ba": {"effective_coordination_number": 4.96, "oxygen_bond_angstrom": 2.717, "share_of_its_oxygens_on_Si": 0.85, "share_of_its_oxygens_on_Hf": 0.25}, "In": {"effective_coordination_number": 4.72, "oxygen_bond_angstrom": 2.132, "share_of_its_oxygens_on_Si": 0.58, "share_of_its_oxygens_on_Hf": 0.47}}, "Si_O_Si_bridges": 40, "oxygens_on_one_Si": 16, "O_O_bonds": 0}, "structure_from_the_learned_potentials": {"cell_angstrom": [10.5, 10.5, 30.0], "elements": "Si O Si Si Si O O Si O O Si O O O O O Si O Si O O O O Si O Si Si O O O O Si O O O Si Si Si O O O Si Si Si Si O Si O O O O O O Si O O Si O O O O O O O O O Si O O Si O O Hf Hf O O O O Hf O Hf O O O O O O O Hf O O O O Hf Hf O O O Hf Hf O O Hf Hf O O O Hf O O O O O O O Hf Hf O Hf O O O O O O O O Hf O Hf O Hf Hf O O Hf O Hf O Hf O Hf Hf O O O Ba O O O Ba In In O In Ba Ba O O O O In", "tags": "000101000001100001110101011000110100001110110110101011000011010011101011212221211122111211212222122122212211221122212211112211121211211221221111111111111111111111", "positions_angstrom": [[4.517, 4.554, 6.487], [3.075, 4.313, 7.181], [4.161, 9.939, 6.504], [7.611, 0.107, 12.761], [8.043, 7.101, 6.57], [4.2, 0.673, 10.533], [4.951, 3.144, 5.831], [3.866, 0.668, 8.985], [1.1, 3.578, 8.847], [8.564, 9.489, 8.936], [5.426, 1.963, 6.848], [7.191, 8.827, 16.741], [10.196, 1.928, 14.839], [9.339, 2.092, 8.575], [1.422, 2.11, 6.74], [8.844, 5.83, 5.974], [1.598, 0.598, 7.321], [6.084, 0.34, 12.268], [3.421, 1.706, 14.51], [7.474, 9.714, 14.115], [9.036, 8.365, 6.632], [3.137, 5.975, 16.103], [6.899, 2.22, 7.413], [8.328, 8.674, 10.374], [2.257, 0.732, 8.799], [3.523, 7.663, 12.425], [8.117, 9.608, 15.642], [7.51, 6.721, 8.068], [4.508, 1.939, 8.202], [8.569, 0.456, 6.679], [2.979, 7.402, 13.954], [9.699, 7.125, 14.89], [5.689, 4.797, 7.594], [0.727, 6.748, 15.471], [2.621, 10.382, 6.285], [6.006, 6.187, 8.366], [9.541, 4.578, 6.689], [8.461, 1.982, 7.194], [3.825, 9.305, 12.376], [4.972, 6.937, 12.257], [8.287, 0.608, 16.189], [9.264, 9.726, 7.468], [2.297, 7.17, 15.411], [2.302, 10.178, 16.491], [1.624, 3.633, 7.294], [2.388, 0.584, 15.144], [9.932, 2.142, 13.271], [5.227, 0.574, 6.033], [8.364, 1.534, 13.007], [0.638, 4.596, 6.43], [2.354, 7.282, 11.447], [5.017, 7.252, 7.646], [6.83, 8.092, 10.664], [4.5, 0.232, 12.062], [9.304, 4.631, 8.323], [4.519, 5.859, 5.496], [5.155, 7.275, 6.019], [0.322, 10.137, 7.513], [8.472, 9.838, 11.577], [3.68, 1.357, 12.918], [6.736, 7.377, 5.635], [9.453, 7.553, 10.608], [4.384, 8.617, 5.598], [4.37, 9.854, 8.144], [7.281, 5.769, 12.09], [9.921, 3.948, 10.708], [6.245, 6.672, 11.274], [8.979, 3.137, 6.172], [4.853, 1.592, 15.252], [10.008, 3.449, 9.208], [9.928, 7.049, 13.278], [5.717, 5.93, 9.919], [3.722, 2.925, 22.984], [1.992, 6.581, 20.308], [8.965, 1.514, 22.498], [3.724, 1.553, 24.458], [1.974, 4.043, 22.681], [3.731, 0.193, 20.332], [0.223, 2.928, 22.979], [7.343, 2.58, 20.744], [5.593, 1.108, 20.448], [9.881, 3.813, 13.177], [5.47, 1.514, 22.498], [3.72, 6.813, 24.429], [5.506, 5.123, 18.741], [0.178, 7.935, 20.785], [8.998, 7.776, 18.78], [1.977, 9.3, 22.67], [5.484, 6.534, 20.333], [9.16, 2.407, 18.735], [7.222, 4.374, 24.502], [0.244, 5.429, 20.529], [3.719, 4.371, 24.504], [0.225, 8.183, 22.95], [5.47, 5.521, 24.067], [8.971, 4.04, 22.687], [0.507, 1.465, 12.297], [3.728, 9.609, 24.488], [8.975, 0.258, 24.075], [0.11, 9.032, 19.023], [5.47, 4.041, 22.692], [0.224, 4.373, 24.496], [7.225, 8.18, 22.954], [3.675, 3.908, 19.231], [0.221, 6.813, 24.422], [5.468, 6.768, 22.476], [3.641, 2.709, 20.93], [8.929, 6.446, 20.336], [5.479, 9.298, 22.673], [1.974, 6.773, 22.471], [2.516, 8.605, 16.151], [5.356, 2.598, 19.163], [7.219, 1.555, 24.459], [0.226, 9.611, 24.488], [0.224, 1.554, 24.449], [9.032, 1.18, 20.348], [3.726, 8.18, 22.951], [7.219, 6.813, 24.43], [7.202, 3.859, 19.098], [5.504, 7.882, 18.704], [8.91, 4.957, 18.82], [0.439, 0.092, 20.296], [8.966, 6.769, 22.472], [7.229, 9.61, 24.493], [7.18, 5.349, 20.614], [3.761, 7.905, 20.803], [3.53, 0.092, 17.463], [1.974, 5.521, 24.06], [8.987, 10.302, 18.763], [7.22, 2.927, 22.985], [0.17, 2.633, 20.852], [7.284, 9.153, 18.92], [8.972, 5.521, 24.062], [1.938, 8.089, 18.855], [7.212, 7.893, 20.699], [5.477, 0.259, 24.077], [1.978, 1.517, 22.496], [0.234, 3.899, 19.114], [8.974, 9.298, 22.67], [1.978, 0.259, 24.074], [7.284, 0.01, 20.613], [2.041, 1.339, 20.477], [5.298, 1.789, 17.2], [1.993, 5.112, 18.729], [2.712, 3.162, 14.478], [3.857, 3.244, 17.24], [8.117, 3.747, 15.057], [6.812, 3.115, 17.168], [8.495, 6.208, 15.422], [3.716, 5.438, 20.586], [5.915, 6.607, 16.406], [10.016, 1.495, 16.862], [9.301, 5.658, 11.836], [9.49, 8.712, 15.36], [3.824, 9.112, 18.974], [0.657, 9.15, 12.038], [1.873, 3.517, 11.852], [5.9, 0.2, 18.512], [0.875, 10.364, 17.306], [0.357, 3.521, 17.023], [1.958, 2.584, 18.985], [2.191, 4.118, 16.298]]}, "structure_after_r2SCAN": {"cell_angstrom": [10.5, 10.5, 30.0], "elements": "Si O Si Si Si O O Si O O Si O O O O O Si O Si O O O O Si O Si Si O O O O Si O O O Si Si Si O O O Si Si Si Si O Si O O O O O O Si O O Si O O O O O O O O O Si O O Si O O Hf Hf O O O O Hf O Hf O O O O O O O Hf O O O O Hf Hf O O O Hf Hf O O Hf Hf O O O Hf O O O O O O O Hf Hf O Hf O O O O O O O O Hf O Hf O Hf Hf O O Hf O Hf O Hf O Hf Hf O O O Ba O O O Ba In In O In Ba Ba O O O O In", "tags": "000101000001100001110101011000110100001110110110101011000011010011101011212221211122111211212222122122212211221122212211112211121211211221221111111111111111111111", "positions_angstrom": [[4.517, 4.554, 6.487], [3.075, 4.313, 7.181], [4.161, 9.939, 6.504], [7.95, 0.314, 12.588], [8.043, 7.101, 6.57], [4.278, 0.66, 10.509], [4.951, 3.144, 5.831], [3.866, 0.668, 8.985], [1.1, 3.578, 8.847], [8.564, 9.489, 8.936], [5.426, 1.963, 6.848], [7.744, 9.068, 16.573], [10.811, 1.824, 14.607], [9.339, 2.092, 8.575], [1.422, 2.11, 6.74], [8.844, 5.83, 5.974], [1.598, 0.598, 7.321], [6.533, 0.732, 11.903], [4.07, 2.107, 14.342], [7.657, 10.01, 13.969], [9.036, 8.365, 6.632], [3.589, 6.359, 15.674], [6.899, 2.22, 7.413], [8.502, 8.687, 10.371], [2.257, 0.732, 8.799], [3.907, 8.093, 12.257], [8.511, 9.884, 15.397], [7.51, 6.721, 8.068], [4.508, 1.939, 8.202], [8.569, 0.456, 6.679], [2.896, 7.728, 13.513], [10.045, 7.313, 14.687], [5.689, 4.797, 7.594], [1.055, 7.091, 15.378], [2.621, 10.382, 6.285], [6.006, 6.187, 8.366], [9.541, 4.578, 6.689], [8.461, 1.982, 7.194], [4.596, 9.555, 12.633], [5.147, 7.005, 12.278], [8.68, 0.886, 15.961], [9.264, 9.726, 7.468], [2.608, 7.513, 15.111], [2.903, 10.502, 16.262], [1.624, 3.633, 7.294], [3.062, 1.02, 15.014], [10.377, 2.261, 13.135], [5.227, 0.574, 6.033], [8.805, 1.674, 12.85], [0.638, 4.596, 6.43], [2.992, 8.204, 10.989], [5.017, 7.252, 7.646], [7.023, 8.106, 10.733], [4.941, 0.477, 11.973], [9.304, 4.631, 8.323], [4.519, 5.859, 5.496], [5.155, 7.275, 6.019], [0.322, 10.137, 7.513], [8.767, 9.872, 11.517], [4.21, 1.698, 12.754], [6.736, 7.377, 5.635], [9.633, 7.561, 10.502], [4.384, 8.617, 5.598], [4.37, 9.854, 8.144], [7.465, 5.755, 12.062], [9.859, 3.942, 10.699], [6.405, 6.694, 11.288], [8.979, 3.137, 6.172], [5.568, 2.043, 14.973], [10.008, 3.449, 9.208], [10.332, 7.087, 13.092], [5.796, 5.968, 9.944], [4.439, 3.236, 22.739], [2.696, 6.898, 20.047], [9.682, 1.825, 22.253], [4.441, 1.864, 24.213], [2.691, 4.354, 22.436], [4.428, 0.521, 20.095], [0.94, 3.239, 22.734], [8.039, 2.909, 20.5], [6.288, 1.454, 20.204], [10.287, 3.921, 13.148], [6.187, 1.825, 22.253], [4.436, 7.123, 24.184], [6.219, 5.441, 18.491], [0.89, 8.248, 20.535], [9.702, 8.11, 18.541], [2.694, 9.61, 22.425], [6.196, 6.832, 20.104], [9.799, 2.733, 18.503], [7.939, 4.684, 24.257], [0.984, 5.738, 20.264], [4.436, 4.681, 24.259], [0.942, 8.494, 22.705], [6.187, 5.832, 23.822], [9.688, 4.351, 22.442], [0.89, 1.65, 12.038], [4.445, 9.92, 24.243], [9.692, 0.569, 23.83], [0.807, 9.368, 18.77], [6.187, 4.352, 22.447], [0.941, 4.684, 24.252], [7.942, 8.49, 22.709], [4.399, 4.217, 18.97], [0.938, 7.124, 24.177], [6.185, 7.079, 22.231], [4.395, 3.014, 20.676], [9.659, 6.764, 20.089], [6.196, 9.608, 22.428], [2.691, 7.083, 22.226], [2.972, 8.959, 15.755], [6.086, 2.92, 18.872], [7.936, 1.866, 24.214], [0.943, 9.921, 24.243], [0.941, 1.865, 24.204], [9.722, 1.496, 20.116], [4.443, 8.491, 22.706], [7.936, 7.124, 24.185], [7.94, 4.186, 18.83], [6.187, 8.189, 18.523], [9.642, 5.288, 18.589], [1.138, 0.419, 20.046], [9.683, 7.08, 22.227], [7.946, 9.92, 24.248], [7.901, 5.659, 20.354], [4.451, 8.221, 20.569], [4.196, 0.297, 17.198], [2.691, 5.832, 23.815], [9.663, 10.638, 18.506], [7.936, 3.237, 22.74], [0.873, 2.951, 20.592], [7.972, 9.457, 18.702], [9.689, 5.831, 23.818], [2.629, 8.402, 18.588], [7.929, 8.204, 20.468], [6.194, 0.569, 23.832], [2.695, 1.827, 22.251], [0.943, 4.2, 18.842], [9.691, 9.609, 22.426], [2.694, 0.57, 23.829], [7.977, 0.337, 20.38], [2.745, 1.661, 20.241], [6.055, 2.102, 16.947], [2.712, 5.428, 18.422], [3.352, 3.554, 14.254], [4.58, 3.586, 16.966], [8.026, 3.976, 14.383], [7.542, 3.434, 16.86], [8.822, 6.408, 15.196], [4.415, 5.751, 20.318], [6.38, 6.915, 16.217], [10.469, 1.797, 16.614], [9.536, 5.749, 11.72], [9.813, 8.962, 14.93], [4.513, 9.432, 18.758], [0.951, 9.342, 11.956], [2.3, 3.62, 11.735], [6.573, 0.513, 18.288], [1.486, 10.691, 17.083], [1.043, 3.737, 16.802], [2.7, 2.903, 18.751], [2.835, 4.453, 16.105]]}, "run_times": ["melt and quench of 2 cells with the learned potential PET-MAD, 64 runs (162 atoms): 2,210 to 11,181 s each on 4 vCPUs (AMD EPYC, Intel Xeon).", "r²SCAN relaxation, 127 runs (162 atoms): 112 to 1,257 s each on 16 vCPUs (AMD EPYC, Intel Xeon).", "HSE06 single point, 4 runs (162 atoms): 539 to 985 s each on 16 vCPUs (AMD EPYC, Intel Xeon)."]}